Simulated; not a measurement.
{"material": "amorphous Zr₀.₆Hf₀.₄O₂ on 4H-SiC", "family": "amorphous insulators on GaN and silicon carbide", "design": {"channel": "4H-SiC", "host": "Zr", "guest": "Hf", "share": 0.4, "nitrogen": 0}, "what": "one periodic stack of amorphous Zr₀.₆Hf₀.₄O₂ and 4H-SiC(0001), with two interfaces", "formula": "Hf12Zr18C120H24O72Si120", "method": "Quenched from the melt with the learned potential PET-MAD, and partly relaxed in r²SCAN with the channel's inner planes held. The barriers use this stack's line-up, HSE06 edges for the channel, and dielectric-dependent PBE0 edges for the vibrating glass. The channel is two mirrored halves, whose backs are capped with hydrogen and face each other across a gap.", "check_against_measurements": {"summary": "Barriers for holes were compared with 18 photoemission values from three groups, mostly of simple oxides on GaN. A change of insulator within one group's values was 0.63 eV off, against 1.03 eV for predicting no change, but among the metal oxides alone it was hardly better than predicting no change. Barriers for electrons failed the same check (1.6 eV off, no better than no change), and oxynitrides, the interface's own dipole and the other properties are unchecked.", "properties": {"barrier for holes": {"bar": "missed, with an error in a change of 0.63 eV, where 0.5 was allowed and predicting no change gives 1.03", "least_change_taken_as_resolved": "0.65 eV"}}, "failed": {"barrier for electrons": "an error in a change of 1.63 eV, against a bar of 0.50 and 1.60 for predicting no change"}}, "known_limit": "Against 12 measured cases on GaN and SiC, ten of this method's conduction edges were within about 0.8 eV, as often high as low. MgO's was about 3 eV too low, and that of an oxide of Al and Ti 1.5 eV too high. So a change in the barrier for electrons between insulators was no better than predicting none.", "caveats": ["By our own rule, a cell is partly crystallised if its cations' strongest Bragg peak is over half a perfect crystal's. Glassy ones have 0.15 to 0.4 of it, and some lie between.", "The hybrid's gaps of these glasses can miss those of real films by about 2 eV either way. Silica's is 9.9 eV against a measured 8.9 (Afanas'ev and Stesmans, 2000), and MgO's barriers on GaN are 2.3 eV for holes and 0.1 for electrons, against a measured 1.2 and 2.8 (Supardan and colleagues, 2019)."], "quench_ps": 13.8, "partly_crystallised": false, "strongest_bragg_peak_of_the_cations": 0.313, "barriers_ev": {"electrons": 0.422, "holes": 2.073}, "r2scan_gap_at_one_k_point_ev": 2.768, "largest_force_left_ev_angstrom": 0.199, "structure_from_learned_potential": {"lattice_angstrom": [[9.228, 5.328, 0.0], [-9.228, 5.328, 0.0], [0.0, 0.0, 44.025]], "sites_fractional": [["Si", 0.0002, 0.5018, 0.6211], ["Si", 0.1667, 0.8351, 0.6221], ["Si", 0.9992, 0.0022, 0.623], ["Si", 0.1686, 0.3357, 0.6231], ["Si", 0.3343, 0.6695, 0.6226], ["Si", 0.3312, 0.1638, 0.6239], ["Si", 0.4992, 0.5013, 0.6235], ["Si", 0.6661, 0.8357, 0.6244], ["Si", 0.5006, 0.0017, 0.6212], ["Si", 0.668, 0.3341, 0.6229], ["Si", 0.8323, 0.6687, 0.6225], ["Si", 0.8352, 0.1717, 0.6229], ["C", 0.1675, 0.6686, 0.6081], ["C", 0.3331, 0.0006, 0.6079], ["C", 0.1666, 0.1679, 0.6089], ["C", 0.333, 0.5019, 0.6087], ["C", 0.5008, 0.8339, 0.6083], ["C", 0.4991, 0.3329, 0.6098], ["C", 0.6655, 0.6688, 0.6089], ["C", 0.8327, 0.0024, 0.6092], ["C", 0.6684, 0.1687, 0.6081], ["C", 0.8332, 0.5021, 0.6081], ["C", 1.0, 0.8362, 0.6085], ["C", 0.002, 0.3354, 0.6081], ["Si", 0.167, 0.6671, 0.5652], ["Si", 0.3331, 0.0003, 0.5652], ["Si", 0.1666, 0.1668, 0.5657], ["Si", 0.3332, 0.5003, 0.5656], ["Si", 0.5003, 0.833, 0.5655], ["Si", 0.4997, 0.3331, 0.5661], ["Si", 0.6662, 0.6671, 0.5658], ["Si", 0.8329, 0.0002, 0.5658], ["Si", 0.6672, 0.1671, 0.5653], ["Si", 0.833, 0.5003, 0.5653], ["Si", 1.0, 0.8341, 0.5655], ["Si", 0.0004, 0.3334, 0.5652], ["C", 0.1667, 0.5, 0.5511], ["C", 0.3333, 0.8333, 0.5511], ["C", 0.1667, 1.0, 0.5511], ["C", 0.3333, 0.3333, 0.5511], ["C", 0.5, 0.6667, 0.5511], ["C", 0.5, 0.1667, 0.5511], ["C", 0.6667, 0.5, 0.5511], ["C", 0.8333, 0.8333, 0.5511], ["C", 0.6667, 1.0, 0.5511], ["C", 0.8333, 0.3333, 0.5511], ["C", 0.0, 0.6667, 0.5511], ["C", 0.0, 0.1667, 0.5511], ["Si", 0.1667, 0.5, 0.5081], ["Si", 0.3333, 0.8333, 0.5081], ["Si", 0.1667, 1.0, 0.5081], ["Si", 0.3333, 0.3333, 0.5081], ["Si", 0.5, 0.6667, 0.5081], ["Si", 0.5, 0.1667, 0.5081], ["Si", 0.6667, 0.5, 0.5081], ["Si", 0.8333, 0.8333, 0.5081], ["Si", 0.6667, 1.0, 0.5081], ["Si", 0.8333, 0.3333, 0.5081], ["Si", 0.0, 0.6667, 0.5081], ["Si", 0.0, 0.1667, 0.5081], ["C", 0.1667, 0.6667, 0.4938], ["C", 0.3333, 0.0, 0.4938], ["C", 0.1667, 0.1667, 0.4938], ["C", 0.3333, 0.5, 0.4938], ["C", 0.5, 0.8333, 0.4938], ["C", 0.5, 0.3333, 0.4938], ["C", 0.6667, 0.6667, 0.4938], ["C", 0.8333, 0.0, 0.4938], ["C", 0.6667, 0.1667, 0.4938], ["C", 0.8333, 0.5, 0.4938], ["C", 0.0, 0.8333, 0.4938], ["C", 0.0, 0.3333, 0.4938], ["Si", 0.1667, 0.6667, 0.4509], ["Si", 0.3333, 0.0, 0.4509], ["Si", 0.1667, 0.1667, 0.4509], ["Si", 0.3333, 0.5, 0.4509], ["Si", 0.5, 0.8333, 0.4509], ["Si", 0.5, 0.3333, 0.4509], ["Si", 0.6667, 0.6667, 0.4509], ["Si", 0.8333, 0.0, 0.4509], ["Si", 0.6667, 0.1667, 0.4509], ["Si", 0.8333, 0.5, 0.4509], ["Si", 0.0, 0.8333, 0.4509], ["Si", 0.0, 0.3333, 0.4509], ["C", 1.0, 0.5, 0.4367], ["C", 0.1667, 0.8333, 0.4367], ["C", 0.0, 0.0, 0.4367], ["C", 0.1667, 0.3333, 0.4367], ["C", 0.3333, 0.6667, 0.4367], ["C", 0.3333, 0.1667, 0.4367], ["C", 0.5, 0.5, 0.4367], ["C", 0.6667, 0.8333, 0.4367], ["C", 0.5, 1.0, 0.4367], ["C", 0.6667, 0.3333, 0.4367], ["C", 0.8333, 0.6667, 0.4367], ["C", 0.8333, 0.1667, 0.4367], ["Si", 1.0, 0.5, 0.3937], ["Si", 0.1667, 0.8333, 0.3937], ["Si", 0.0, 0.0, 0.3937], ["Si", 0.1667, 0.3333, 0.3937], ["Si", 0.3333, 0.6667, 0.3937], ["Si", 0.3333, 0.1667, 0.3937], ["Si", 0.5, 0.5, 0.3937], ["Si", 0.6667, 0.8333, 0.3937], ["Si", 0.5, 1.0, 0.3937], ["Si", 0.6667, 0.3333, 0.3937], ["Si", 0.8333, 0.6667, 0.3937], ["Si", 0.8333, 0.1667, 0.3937], ["C", 0.1667, 0.6667, 0.3794], ["C", 0.3333, 0.0, 0.3794], ["C", 0.1667, 0.1667, 0.3794], ["C", 0.3333, 0.5, 0.3794], ["C", 0.5, 0.8333, 0.3794], ["C", 0.5, 0.3333, 0.3794], ["C", 0.6667, 0.6667, 0.3794], ["C", 0.8333, 0.0, 0.3794], ["C", 0.6667, 0.1667, 0.3794], ["C", 0.8333, 0.5, 0.3794], ["C", 0.0, 0.8333, 0.3794], ["C", 0.0, 0.3333, 0.3794], ["H", 0.1667, 0.6667, 0.3551], ["H", 0.3333, 0.0, 0.3551], ["H", 0.1667, 0.1667, 0.3551], ["H", 0.3333, 0.5, 0.3551], ["H", 0.5, 0.8333, 0.3551], ["H", 0.5, 0.3333, 0.3551], ["H", 0.6667, 0.6667, 0.3551], ["H", 0.8333, 0.0, 0.3551], ["H", 0.6667, 0.1667, 0.3551], ["H", 0.8333, 0.5, 0.3551], ["H", 0.0, 0.8333, 0.3551], ["H", 0.0, 0.3333, 0.3551], ["Si", 0.0005, 0.5013, 0.9986], ["Si", 0.1672, 0.8358, 0.9997], ["Si", 0.0014, 0.0037, 0.9993], ["Si", 0.1639, 0.3335, 0.9997], ["Si", 0.3322, 0.6672, 0.9991], ["Si", 0.3368, 0.1701, 0.9991], ["Si", 0.4994, 0.5032, 0.0], ["Si", 0.6704, 0.834, 0.999], ["Si", 0.4994, 0.003, 0.9998], ["Si", 0.6675, 0.3349, 0.0014], ["Si", 0.8319, 0.6662, 0.9987], ["Si", 0.8289, 0.165, 0.0008], ["C", 0.1664, 0.6676, 0.0136], ["C", 0.333, 0.0019, 0.0142], ["C", 0.1691, 0.1696, 0.0134], ["C", 0.3307, 0.5007, 0.0136], ["C", 0.5006, 0.8344, 0.0126], ["C", 0.5008, 0.3364, 0.0142], ["C", 0.6678, 0.6674, 0.0144], ["C", 0.8338, 0.0007, 0.0144], ["C", 0.6645, 0.1667, 0.0148], ["C", 0.8354, 0.5022, 0.0138], ["C", 0.9991, 0.8342, 0.0127], ["C", 0.9981, 0.3341, 0.0138], ["Si", 0.1666, 0.6667, 0.0568], ["Si", 0.3332, 0.0004, 0.057], ["Si", 0.1672, 0.1673, 0.0568], ["Si", 0.3327, 0.5001, 0.0569], ["Si", 0.5001, 0.8334, 0.0565], ["Si", 0.5, 0.3339, 0.0571], ["Si", 0.6672, 0.6669, 0.057], ["Si", 0.8333, 0.9998, 0.0571], ["Si", 0.666, 0.1663, 0.0575], ["Si", 0.834, 0.5008, 0.057], ["Si", 0.9995, 0.8334, 0.0565], ["Si", 0.9998, 0.3337, 0.057], ["C", 0.1667, 0.5, 0.0714], ["C", 0.3333, 0.8333, 0.0714], ["C", 0.1667, 1.0, 0.0714], ["C", 0.3333, 0.3333, 0.0714], ["C", 0.5, 0.6667, 0.0714], ["C", 0.5, 0.1667, 0.0714], ["C", 0.6667, 0.5, 0.0714], ["C", 0.8333, 0.8333, 0.0714], ["C", 0.6667, 1.0, 0.0714], ["C", 0.8333, 0.3333, 0.0714], ["C", 0.0, 0.6667, 0.0714], ["C", 0.0, 0.1667, 0.0714], ["Si", 0.1667, 0.5, 0.1144], ["Si", 0.3333, 0.8333, 0.1144], ["Si", 0.1667, 1.0, 0.1144], ["Si", 0.3333, 0.3333, 0.1144], ["Si", 0.5, 0.6667, 0.1144], ["Si", 0.5, 0.1667, 0.1144], ["Si", 0.6667, 0.5, 0.1144], ["Si", 0.8333, 0.8333, 0.1144], ["Si", 0.6667, 1.0, 0.1144], ["Si", 0.8333, 0.3333, 0.1144], ["Si", 0.0, 0.6667, 0.1144], ["Si", 0.0, 0.1667, 0.1144], ["C", 0.1667, 0.6667, 0.1287], ["C", 0.3333, 0.0, 0.1287], ["C", 0.1667, 0.1667, 0.1287], ["C", 0.3333, 0.5, 0.1287], ["C", 0.5, 0.8333, 0.1287], ["C", 0.5, 0.3333, 0.1287], ["C", 0.6667, 0.6667, 0.1287], ["C", 0.8333, 0.0, 0.1287], ["C", 0.6667, 0.1667, 0.1287], ["C", 0.8333, 0.5, 0.1287], ["C", 0.0, 0.8333, 0.1287], ["C", 0.0, 0.3333, 0.1287], ["Si", 0.1667, 0.6667, 0.1716], ["Si", 0.3333, 0.0, 0.1716], ["Si", 0.1667, 0.1667, 0.1716], ["Si", 0.3333, 0.5, 0.1716], ["Si", 0.5, 0.8333, 0.1716], ["Si", 0.5, 0.3333, 0.1716], ["Si", 0.6667, 0.6667, 0.1716], ["Si", 0.8333, 0.0, 0.1716], ["Si", 0.6667, 0.1667, 0.1716], ["Si", 0.8333, 0.5, 0.1716], ["Si", 0.0, 0.8333, 0.1716], ["Si", 0.0, 0.3333, 0.1716], ["C", 1.0, 0.5, 0.1858], ["C", 0.1667, 0.8333, 0.1858], ["C", 0.0, 0.0, 0.1858], ["C", 0.1667, 0.3333, 0.1858], ["C", 0.3333, 0.6667, 0.1858], ["C", 0.3333, 0.1667, 0.1858], ["C", 0.5, 0.5, 0.1858], ["C", 0.6667, 0.8333, 0.1858], ["C", 0.5, 1.0, 0.1858], ["C", 0.6667, 0.3333, 0.1858], ["C", 0.8333, 0.6667, 0.1858], ["C", 0.8333, 0.1667, 0.1858], ["Si", 1.0, 0.5, 0.2288], ["Si", 0.1667, 0.8333, 0.2288], ["Si", 0.0, 0.0, 0.2288], ["Si", 0.1667, 0.3333, 0.2288], ["Si", 0.3333, 0.6667, 0.2288], ["Si", 0.3333, 0.1667, 0.2288], ["Si", 0.5, 0.5, 0.2288], ["Si", 0.6667, 0.8333, 0.2288], ["Si", 0.5, 1.0, 0.2288], ["Si", 0.6667, 0.3333, 0.2288], ["Si", 0.8333, 0.6667, 0.2288], ["Si", 0.8333, 0.1667, 0.2288], ["C", 0.1667, 0.6667, 0.2431], ["C", 0.3333, 0.0, 0.2431], ["C", 0.1667, 0.1667, 0.2431], ["C", 0.3333, 0.5, 0.2431], ["C", 0.5, 0.8333, 0.2431], ["C", 0.5, 0.3333, 0.2431], ["C", 0.6667, 0.6667, 0.2431], ["C", 0.8333, 0.0, 0.2431], ["C", 0.6667, 0.1667, 0.2431], ["C", 0.8333, 0.5, 0.2431], ["C", 0.0, 0.8333, 0.2431], ["C", 0.0, 0.3333, 0.2431], ["H", 0.1667, 0.6667, 0.2674], ["H", 0.3333, 0.0, 0.2674], ["H", 0.1667, 0.1667, 0.2674], ["H", 0.3333, 0.5, 0.2674], ["H", 0.5, 0.8333, 0.2674], ["H", 0.5, 0.3333, 0.2674], ["H", 0.6667, 0.6667, 0.2674], ["H", 0.8333, 0.0, 0.2674], ["H", 0.6667, 0.1667, 0.2674], ["H", 0.8333, 0.5, 0.2674], ["H", 0.0, 0.8333, 0.2674], ["H", 0.0, 0.3333, 0.2674], ["O", 0.9091, 0.0327, 0.9004], ["Zr", 0.8348, 0.3604, 0.69], ["O", 0.9146, 0.2583, 0.7184], ["O", 0.9001, 0.203, 0.8428], ["O", 0.3146, 0.1394, 0.6606], ["O", 0.7877, 0.7485, 0.8866], ["Zr", 0.5909, 0.417, 0.8131], ["Zr", 0.9365, 0.5428, 0.8099], ["O", 0.5049, 0.9998, 0.658], ["O", 0.5272, 0.7025, 0.9037], ["O", 0.6867, 0.3345, 0.6596], ["O", 0.654, 0.1291, 0.7801], ["O", 0.618, 0.0718, 0.7208], ["O", 0.4294, 0.0051, 0.9051], ["O", 0.6589, 0.875, 0.7622], ["O", 0.9747, 0.7171, 0.8399], ["O", 0.7061, 0.3776, 0.7236], ["Zr", 0.8241, 0.4853, 0.9323], ["O", 0.6441, 0.4772, 0.9182], ["Hf", 0.5435, 0.6636, 0.7575], ["O", 0.1482, 0.333, 0.9617], ["Hf", 0.2815, 0.2435, 0.7537], ["O", 0.6142, 0.5896, 0.7912], ["O", 0.9918, 0.0055, 0.6611], ["O", 0.4302, 0.2409, 0.8358], ["O", 0.4084, 0.2218, 0.8936], ["O", 0.4915, 0.0074, 0.962], ["Hf", 0.8441, 0.5874, 0.7446], ["O", 0.7146, 0.2734, 0.9091], ["O", 0.4966, 0.5171, 0.9633], ["O", 0.3322, 0.6738, 0.6606], ["O", 0.1526, 0.1319, 0.8587], ["Hf", 0.1125, 0.7036, 0.8708], ["O", 0.3147, 0.8544, 0.7067], ["O", 0.9629, 0.5678, 0.7122], ["O", 0.1652, 0.0789, 0.7885], ["O", 0.7332, 0.674, 0.7284], ["Hf", 0.0069, 0.1767, 0.6899], ["O", 0.1691, 0.3333, 0.661], ["O", 0.4959, 0.7071, 0.7121], ["O", 0.6208, 0.1287, 0.8514], ["Zr", 0.5198, 0.8942, 0.6929], ["Zr", 0.3261, 0.8431, 0.9357], ["O", 0.6282, 0.8668, 0.8366], ["Zr", 0.227, 0.0013, 0.6956], ["Zr", 0.8346, 0.8119, 0.6917], ["O", 0.5217, 0.5092, 0.8492], ["Hf", 0.2063, 0.5022, 0.8002], ["O", 0.4866, 0.502, 0.6602], ["O", 0.8447, 0.9925, 0.7121], ["O", 0.9991, 0.503, 0.9607], ["O", 0.1639, 0.1691, 0.7144], ["Zr", 0.9627, 0.151, 0.9369], ["O", 0.3586, 0.1783, 0.9621], ["Hf", 0.6397, 0.6569, 0.9344], ["O", 0.9904, 0.7218, 0.7788], ["O", 0.232, 0.6744, 0.9045], ["O", 0.821, 0.6511, 0.9606], ["O", 0.1733, 0.3162, 0.7793], ["O", 0.8199, 0.1563, 0.9637], ["O", 0.2945, 0.4221, 0.9035], ["O", 0.9528, 0.9424, 0.8288], ["O", 0.3664, 0.1159, 0.7315], ["O", 0.0262, 0.8563, 0.7099], ["O", 0.3214, 0.6664, 0.9608], ["O", 0.1202, 0.5758, 0.8356], ["O", 0.1158, 0.8658, 0.8944], ["Hf", 0.1565, 0.6619, 0.6894], ["O", 0.8896, 0.1086, 0.7886], ["O", 0.3771, 0.648, 0.7805], ["O", 0.2151, 0.3748, 0.8347], ["O", 0.9362, 0.532, 0.8908], ["O", 0.007, 0.0227, 0.9625], ["Zr", 0.5708, 0.2114, 0.7494], ["O", 0.8306, 0.6792, 0.6593], ["Zr", 0.6136, 0.7136, 0.8645], ["Zr", 0.3601, 0.5067, 0.6938], ["O", 0.165, 0.8297, 0.6593], ["O", 0.0025, 0.3332, 0.9085], ["O", 0.4696, 0.2879, 0.777], ["O", 0.1886, 0.5143, 0.708], ["O", 0.0291, 0.4754, 0.7808], ["Zr", 0.5077, 0.2046, 0.9313], ["O", 0.6681, 0.8442, 0.6621], ["O", 0.8534, 0.1937, 0.6605], ["O", 0.0014, 0.5033, 0.6587], ["O", 0.7704, 0.4112, 0.8385], ["Zr", 0.8358, 0.3153, 0.8729], ["O", 0.6725, 0.331, 0.9641], ["O", 0.2577, 0.9084, 0.8385], ["O", 0.1788, 0.8391, 0.9623], ["Hf", 0.188, 0.4869, 0.9279], ["Zr", 0.0915, 0.8881, 0.8092], ["Zr", 0.3302, 0.3334, 0.8677], ["O", 0.6799, 0.824, 0.9622], ["Hf", 0.0662, 0.1709, 0.8172], ["O", 0.4064, 0.4448, 0.7346], ["Zr", 0.7159, 0.0602, 0.8192], ["Hf", 0.7834, 0.0726, 0.7482], ["O", 0.7561, 0.4472, 0.7803], ["Zr", 0.9843, 0.9298, 0.8766], ["Hf", 0.4183, 0.0813, 0.8617]]}, "structure_after_r2scan": {"lattice_angstrom": [[9.228, 5.328, 0.0], [-9.228, 5.328, 0.0], [0.0, 0.0, 44.025]], "sites_fractional": [["Si", 0.0011, 0.5004, 0.621], ["Si", 0.1675, 0.8315, 0.6216], ["Si", 0.0006, 0.0026, 0.6223], ["Si", 0.1697, 0.3351, 0.6221], ["Si", 0.3351, 0.6677, 0.6228], ["Si", 0.3324, 0.1643, 0.6228], ["Si", 0.4989, 0.4997, 0.624], ["Si", 0.6671, 0.836, 0.6239], ["Si", 0.4979, 0.9999, 0.6231], ["Si", 0.6687, 0.3338, 0.6232], ["Si", 0.8344, 0.6688, 0.6226], ["Si", 0.8363, 0.1709, 0.6229], ["C", 0.168, 0.666, 0.6078], ["C", 0.3332, 0.9994, 0.6079], ["C", 0.1676, 0.1676, 0.6083], ["C", 0.3347, 0.5016, 0.6085], ["C", 0.5008, 0.8346, 0.6089], ["C", 0.5006, 0.3332, 0.6096], ["C", 0.6662, 0.6678, 0.6095], ["C", 0.8335, 0.0019, 0.609], ["C", 0.667, 0.1662, 0.6091], ["C", 0.834, 0.5015, 0.6084], ["C", 0.0015, 0.8356, 0.6085], ["C", 0.0021, 0.3344, 0.6079], ["Si", 0.1671, 0.6664, 0.5651], ["Si", 0.3334, 0.9999, 0.5653], ["Si", 0.1668, 0.1666, 0.5654], ["Si", 0.3336, 0.5004, 0.5655], ["Si", 0.5002, 0.8334, 0.5657], ["Si", 0.5001, 0.3333, 0.566], ["Si", 0.6661, 0.6667, 0.566], ["Si", 0.8329, 0.0002, 0.5657], ["Si", 0.6665, 0.1662, 0.5657], ["Si", 0.8331, 0.5002, 0.5654], ["Si", 0.0004, 0.834, 0.5655], ["Si", 0.0004, 0.3333, 0.5651], ["C", 0.1667, 0.5, 0.5511], ["C", 0.3333, 0.8333, 0.5511], ["C", 0.1667, 1.0, 0.5511], ["C", 0.3333, 0.3333, 0.5511], ["C", 0.5, 0.6667, 0.5511], ["C", 0.5, 0.1667, 0.5511], ["C", 0.6667, 0.5, 0.5511], ["C", 0.8333, 0.8333, 0.5511], ["C", 0.6667, 1.0, 0.5511], ["C", 0.8333, 0.3333, 0.5511], ["C", 0.0, 0.6667, 0.5511], ["C", 0.0, 0.1667, 0.5511], ["Si", 0.1667, 0.5, 0.5081], ["Si", 0.3333, 0.8333, 0.5081], ["Si", 0.1667, 1.0, 0.5081], ["Si", 0.3333, 0.3333, 0.5081], ["Si", 0.5, 0.6667, 0.5081], ["Si", 0.5, 0.1667, 0.5081], ["Si", 0.6667, 0.5, 0.5081], ["Si", 0.8333, 0.8333, 0.5081], ["Si", 0.6667, 1.0, 0.5081], ["Si", 0.8333, 0.3333, 0.5081], ["Si", 0.0, 0.6667, 0.5081], ["Si", 0.0, 0.1667, 0.5081], ["C", 0.1667, 0.6667, 0.4938], ["C", 0.3333, 0.0, 0.4938], ["C", 0.1667, 0.1667, 0.4938], ["C", 0.3333, 0.5, 0.4938], ["C", 0.5, 0.8333, 0.4938], ["C", 0.5, 0.3333, 0.4938], ["C", 0.6667, 0.6667, 0.4938], ["C", 0.8333, 0.0, 0.4938], ["C", 0.6667, 0.1667, 0.4938], ["C", 0.8333, 0.5, 0.4938], ["C", 0.0, 0.8333, 0.4938], ["C", 0.0, 0.3333, 0.4938], ["Si", 0.1667, 0.6667, 0.4509], ["Si", 0.3333, 0.0, 0.4509], ["Si", 0.1667, 0.1667, 0.4509], ["Si", 0.3333, 0.5, 0.4509], ["Si", 0.5, 0.8333, 0.4509], ["Si", 0.5, 0.3333, 0.4509], ["Si", 0.6667, 0.6667, 0.4509], ["Si", 0.8333, 0.0, 0.4509], ["Si", 0.6667, 0.1667, 0.4509], ["Si", 0.8333, 0.5, 0.4509], ["Si", 0.0, 0.8333, 0.4509], ["Si", 0.0, 0.3333, 0.4509], ["C", 1.0, 0.5, 0.4367], ["C", 0.1667, 0.8333, 0.4367], ["C", 0.0, 0.0, 0.4367], ["C", 0.1667, 0.3333, 0.4367], ["C", 0.3333, 0.6667, 0.4367], ["C", 0.3333, 0.1667, 0.4367], ["C", 0.5, 0.5, 0.4367], ["C", 0.6667, 0.8333, 0.4367], ["C", 0.5, 1.0, 0.4367], ["C", 0.6667, 0.3333, 0.4367], ["C", 0.8333, 0.6667, 0.4367], ["C", 0.8333, 0.1667, 0.4367], ["Si", 1.0, 0.5, 0.3937], ["Si", 0.1667, 0.8333, 0.3937], ["Si", 0.0, 0.0, 0.3937], ["Si", 0.1667, 0.3333, 0.3937], ["Si", 0.3333, 0.6667, 0.3937], ["Si", 0.3333, 0.1667, 0.3937], ["Si", 0.5, 0.5, 0.3937], ["Si", 0.6667, 0.8333, 0.3937], ["Si", 0.5, 1.0, 0.3937], ["Si", 0.6667, 0.3333, 0.3937], ["Si", 0.8333, 0.6667, 0.3937], ["Si", 0.8333, 0.1667, 0.3937], ["C", 0.1667, 0.6667, 0.3794], ["C", 0.3333, 0.0, 0.3794], ["C", 0.1667, 0.1667, 0.3794], ["C", 0.3333, 0.5, 0.3794], ["C", 0.5, 0.8333, 0.3794], ["C", 0.5, 0.3333, 0.3794], ["C", 0.6667, 0.6667, 0.3794], ["C", 0.8333, 0.0, 0.3794], ["C", 0.6667, 0.1667, 0.3794], ["C", 0.8333, 0.5, 0.3794], ["C", 0.0, 0.8333, 0.3794], ["C", 0.0, 0.3333, 0.3794], ["H", 0.1667, 0.6667, 0.3551], ["H", 0.3333, 0.0, 0.3551], ["H", 0.1667, 0.1667, 0.3551], ["H", 0.3333, 0.5, 0.3551], ["H", 0.5, 0.8333, 0.3551], ["H", 0.5, 0.3333, 0.3551], ["H", 0.6667, 0.6667, 0.3551], ["H", 0.8333, 0.0, 0.3551], ["H", 0.6667, 0.1667, 0.3551], ["H", 0.8333, 0.5, 0.3551], ["H", 0.0, 0.8333, 0.3551], ["H", 0.0, 0.3333, 0.3551], ["Si", 0.9986, 0.4993, 0.9987], ["Si", 0.1654, 0.8325, 1.0], ["Si", 0.001, 0.0007, 0.0002], ["Si", 0.1637, 0.3304, 0.0002], ["Si", 0.3302, 0.6644, 0.9989], ["Si", 0.3373, 0.1666, 0.9988], ["Si", 0.4967, 0.4994, 0.0004], ["Si", 0.6694, 0.8325, 0.9994], ["Si", 0.4957, 0.9968, 1.0], ["Si", 0.6668, 0.3336, 0.001], ["Si", 0.831, 0.6635, 0.9994], ["Si", 0.8285, 0.1628, 0.0006], ["C", 0.1653, 0.6652, 0.0137], ["C", 0.3315, 0.9988, 0.0144], ["C", 0.1697, 0.167, 0.0136], ["C", 0.3295, 0.4985, 0.0137], ["C", 0.4992, 0.831, 0.0128], ["C", 0.5001, 0.3342, 0.014], ["C", 0.6657, 0.6647, 0.0143], ["C", 0.8332, 0.9991, 0.0146], ["C", 0.6628, 0.1641, 0.0141], ["C", 0.8337, 0.4994, 0.0141], ["C", 0.9979, 0.8315, 0.0132], ["C", 0.9975, 0.3318, 0.0136], ["Si", 0.1664, 0.6661, 0.0568], ["Si", 0.3329, 0.9999, 0.0571], ["Si", 0.1677, 0.1669, 0.0568], ["Si", 0.3323, 0.4998, 0.057], ["Si", 0.4996, 0.8327, 0.0566], ["Si", 0.4999, 0.3335, 0.057], ["Si", 0.6668, 0.6663, 0.0571], ["Si", 0.8332, 0.9996, 0.0572], ["Si", 0.6657, 0.1658, 0.0572], ["Si", 0.8335, 0.5001, 0.0571], ["Si", 0.9993, 0.8328, 0.0568], ["Si", 0.9996, 0.3333, 0.0569], ["C", 0.1667, 0.5, 0.0714], ["C", 0.3333, 0.8333, 0.0714], ["C", 0.1667, 1.0, 0.0714], ["C", 0.3333, 0.3333, 0.0714], ["C", 0.5, 0.6667, 0.0714], ["C", 0.5, 0.1667, 0.0714], ["C", 0.6667, 0.5, 0.0714], ["C", 0.8333, 0.8333, 0.0714], ["C", 0.6667, 1.0, 0.0714], ["C", 0.8333, 0.3333, 0.0714], ["C", 0.0, 0.6667, 0.0714], ["C", 0.0, 0.1667, 0.0714], ["Si", 0.1667, 0.5, 0.1144], ["Si", 0.3333, 0.8333, 0.1144], ["Si", 0.1667, 1.0, 0.1144], ["Si", 0.3333, 0.3333, 0.1144], ["Si", 0.5, 0.6667, 0.1144], ["Si", 0.5, 0.1667, 0.1144], ["Si", 0.6667, 0.5, 0.1144], ["Si", 0.8333, 0.8333, 0.1144], ["Si", 0.6667, 1.0, 0.1144], ["Si", 0.8333, 0.3333, 0.1144], ["Si", 0.0, 0.6667, 0.1144], ["Si", 0.0, 0.1667, 0.1144], ["C", 0.1667, 0.6667, 0.1287], ["C", 0.3333, 0.0, 0.1287], ["C", 0.1667, 0.1667, 0.1287], ["C", 0.3333, 0.5, 0.1287], ["C", 0.5, 0.8333, 0.1287], ["C", 0.5, 0.3333, 0.1287], ["C", 0.6667, 0.6667, 0.1287], ["C", 0.8333, 0.0, 0.1287], ["C", 0.6667, 0.1667, 0.1287], ["C", 0.8333, 0.5, 0.1287], ["C", 0.0, 0.8333, 0.1287], ["C", 0.0, 0.3333, 0.1287], ["Si", 0.1667, 0.6667, 0.1716], ["Si", 0.3333, 0.0, 0.1716], ["Si", 0.1667, 0.1667, 0.1716], ["Si", 0.3333, 0.5, 0.1716], ["Si", 0.5, 0.8333, 0.1716], ["Si", 0.5, 0.3333, 0.1716], ["Si", 0.6667, 0.6667, 0.1716], ["Si", 0.8333, 0.0, 0.1716], ["Si", 0.6667, 0.1667, 0.1716], ["Si", 0.8333, 0.5, 0.1716], ["Si", 0.0, 0.8333, 0.1716], ["Si", 0.0, 0.3333, 0.1716], ["C", 1.0, 0.5, 0.1858], ["C", 0.1667, 0.8333, 0.1858], ["C", 0.0, 0.0, 0.1858], ["C", 0.1667, 0.3333, 0.1858], ["C", 0.3333, 0.6667, 0.1858], ["C", 0.3333, 0.1667, 0.1858], ["C", 0.5, 0.5, 0.1858], ["C", 0.6667, 0.8333, 0.1858], ["C", 0.5, 1.0, 0.1858], ["C", 0.6667, 0.3333, 0.1858], ["C", 0.8333, 0.6667, 0.1858], ["C", 0.8333, 0.1667, 0.1858], ["Si", 1.0, 0.5, 0.2288], ["Si", 0.1667, 0.8333, 0.2288], ["Si", 0.0, 0.0, 0.2288], ["Si", 0.1667, 0.3333, 0.2288], ["Si", 0.3333, 0.6667, 0.2288], ["Si", 0.3333, 0.1667, 0.2288], ["Si", 0.5, 0.5, 0.2288], ["Si", 0.6667, 0.8333, 0.2288], ["Si", 0.5, 1.0, 0.2288], ["Si", 0.6667, 0.3333, 0.2288], ["Si", 0.8333, 0.6667, 0.2288], ["Si", 0.8333, 0.1667, 0.2288], ["C", 0.1667, 0.6667, 0.2431], ["C", 0.3333, 0.0, 0.2431], ["C", 0.1667, 0.1667, 0.2431], ["C", 0.3333, 0.5, 0.2431], ["C", 0.5, 0.8333, 0.2431], ["C", 0.5, 0.3333, 0.2431], ["C", 0.6667, 0.6667, 0.2431], ["C", 0.8333, 0.0, 0.2431], ["C", 0.6667, 0.1667, 0.2431], ["C", 0.8333, 0.5, 0.2431], ["C", 0.0, 0.8333, 0.2431], ["C", 0.0, 0.3333, 0.2431], ["H", 0.1667, 0.6667, 0.2674], ["H", 0.3333, 0.0, 0.2674], ["H", 0.1667, 0.1667, 0.2674], ["H", 0.3333, 0.5, 0.2674], ["H", 0.5, 0.8333, 0.2674], ["H", 0.5, 0.3333, 0.2674], ["H", 0.6667, 0.6667, 0.2674], ["H", 0.8333, 0.0, 0.2674], ["H", 0.6667, 0.1667, 0.2674], ["H", 0.8333, 0.5, 0.2674], ["H", 0.0, 0.8333, 0.2674], ["H", 0.0, 0.3333, 0.2674], ["O", 0.9419, 0.0287, 0.9016], ["Zr", 0.8373, 0.3587, 0.6894], ["O", 0.9106, 0.2499, 0.7181], ["O", 0.9291, 0.1933, 0.8438], ["O", 0.3202, 0.1448, 0.6598], ["O", 0.8528, 0.7552, 0.8788], ["Zr", 0.6273, 0.3991, 0.8117], ["Zr", 0.9725, 0.5231, 0.8072], ["O", 0.485, 0.9923, 0.6607], ["O", 0.5763, 0.7124, 0.9006], ["O", 0.6874, 0.3345, 0.66], ["O", 0.6698, 0.1048, 0.7811], ["O", 0.6239, 0.0403, 0.7219], ["O", 0.4511, 0.9857, 0.9055], ["O", 0.6926, 0.8633, 0.7616], ["O", 0.0003, 0.6916, 0.8363], ["O", 0.7052, 0.3607, 0.7244], ["Zr", 0.83, 0.482, 0.931], ["O", 0.6759, 0.5086, 0.9131], ["Hf", 0.5766, 0.6537, 0.7546], ["O", 0.1527, 0.3262, 0.9619], ["Hf", 0.3047, 0.2347, 0.7529], ["O", 0.6771, 0.5679, 0.781], ["O", 0.9937, 0.0092, 0.6602], ["O", 0.474, 0.2344, 0.8377], ["O", 0.4294, 0.2037, 0.8951], ["O", 0.4824, 0.9927, 0.9621], ["Hf", 0.8327, 0.5628, 0.7475], ["O", 0.7273, 0.2716, 0.9098], ["O", 0.4885, 0.5074, 0.9632], ["O", 0.3355, 0.6712, 0.6607], ["O", 0.1971, 0.1296, 0.859], ["Hf", 0.125, 0.6815, 0.8697], ["O", 0.3243, 0.8311, 0.7082], ["O", 0.9627, 0.5672, 0.7127], ["O", 0.1846, 0.0627, 0.7867], ["O", 0.7653, 0.6831, 0.7262], ["Hf", 0.0162, 0.1812, 0.6893], ["O", 0.1715, 0.3319, 0.6597], ["O", 0.4942, 0.6835, 0.7134], ["O", 0.6461, 0.1099, 0.8536], ["Zr", 0.5248, 0.866, 0.6917], ["Zr", 0.3069, 0.8264, 0.9334], ["O", 0.6701, 0.8563, 0.8351], ["Zr", 0.2848, 0.9949, 0.6908], ["Zr", 0.8908, 0.8244, 0.6928], ["O", 0.5609, 0.5053, 0.8444], ["Hf", 0.2544, 0.4985, 0.8035], ["O", 0.484, 0.4936, 0.6609], ["O", 0.8844, 0.9953, 0.7141], ["O", 0.9925, 0.5006, 0.9612], ["O", 0.1974, 0.2311, 0.714], ["Zr", 0.9686, 0.1462, 0.9381], ["O", 0.3645, 0.1709, 0.9618], ["Hf", 0.642, 0.6508, 0.9372], ["O", 0.0029, 0.6963, 0.7775], ["O", 0.2474, 0.6558, 0.9034], ["O", 0.8185, 0.647, 0.9615], ["O", 0.2142, 0.3109, 0.7827], ["O", 0.8218, 0.1541, 0.9634], ["O", 0.3358, 0.422, 0.9034], ["O", 0.9938, 0.9381, 0.8307], ["O", 0.3875, 0.1139, 0.7298], ["O", 0.0873, 0.8942, 0.7086], ["O", 0.3193, 0.6602, 0.9605], ["O", 0.153, 0.5615, 0.8372], ["O", 0.1557, 0.8509, 0.8976], ["Hf", 0.1591, 0.6474, 0.6903], ["O", 0.9191, 0.1035, 0.7889], ["O", 0.4357, 0.6359, 0.7862], ["O", 0.247, 0.364, 0.8376], ["O", 0.9513, 0.5188, 0.8906], ["O", 0.0084, 0.0168, 0.9634], ["Zr", 0.5858, 0.186, 0.7497], ["O", 0.8437, 0.683, 0.6595], ["Zr", 0.666, 0.7088, 0.8627], ["Zr", 0.3524, 0.4678, 0.696], ["O", 0.172, 0.8196, 0.6589], ["O", 0.0284, 0.3274, 0.9083], ["O", 0.4914, 0.2683, 0.7779], ["O", 0.1909, 0.4997, 0.708], ["O", 0.089, 0.4785, 0.7805], ["Zr", 0.5162, 0.1747, 0.9338], ["O", 0.6658, 0.8479, 0.6615], ["O", 0.8564, 0.1931, 0.6606], ["O", 0.0042, 0.5, 0.6588], ["O", 0.8029, 0.3931, 0.8379], ["Zr", 0.8541, 0.3009, 0.8735], ["O", 0.6716, 0.332, 0.9633], ["O", 0.2766, 0.8988, 0.8388], ["O", 0.1729, 0.8321, 0.9628], ["Hf", 0.2185, 0.4766, 0.9266], ["Zr", 0.1108, 0.8711, 0.8078], ["Zr", 0.3767, 0.3326, 0.8677], ["O", 0.6798, 0.8244, 0.9627], ["Hf", 0.0972, 0.1622, 0.8179], ["O", 0.439, 0.4369, 0.7362], ["Zr", 0.7455, 0.0506, 0.8196], ["Hf", 0.8042, 0.0613, 0.7486], ["O", 0.7873, 0.4057, 0.7807], ["Zr", 0.0362, 0.9414, 0.8796], ["Hf", 0.4422, 0.0647, 0.8629]]}, "definitions": "The barrier for holes is the channel's valence edge less the insulator's, and that for electrons is the insulator's conduction edge less the channel's. By our own rule, the glass's valence edge passes over one filled level for every 20 anions, which in oxides usually puts it 0.2 to 0.7 eV under the highest, and with nitrogen can put it further. Its conduction edge passes over up to as many empty levels that are spread over fewer than ten atoms.", "run_times": ["r²SCAN and HSE06 on the channel's crystal (8 atoms): 8 s on 16 vCPUs (Intel Xeon).", "melt, quench and vibrations of the glass with PET-MAD, 6 runs (99 atoms): 1,718 to 1,877 s each on 4 vCPUs (AMD EPYC).", "r²SCAN relaxation of the glass in the DFT code, 6 runs (99 atoms): 141 to 843 s each on 16 vCPUs (AMD EPYC, Intel Xeon).", "levels of the glass in the DFT code, once with HSE06 and twice with dielectric-dependent PBE0, 6 runs (99 atoms): 269 to 452 s each on 16 vCPUs (AMD EPYC).", "melt and quench of the insulator on the channel with PET-MAD, 10 runs (270 atoms): 1,110 to 1,715 s each on 16 vCPUs (AMD EPYC).", "r²SCAN relaxation of the stack in the DFT code, 10 runs (366 atoms): 184 to 446 s each on 16 vCPUs (AMD EPYC)."]}